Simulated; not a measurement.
{"formula": "Rh2MoO6", "space_group": "P4_2/mnm", "property": "Seebeck coefficient against doping and temperature", "of": {"carriers": "electrons"}, "method": {"name": "Boltzmann equation at a constant relaxation time, on r²SCAN's bands with spin–orbit coupling", "program": "The DFT code and BoltzTraP2 26.3.1", "known_error": "In our tests on six undoped semimetals at 300 K, it had the wrong sign in four, and missed the measured coefficients by 9 to 177 μV/K. In later tests with the DFT code on ScAs and WSi₂, whose bands overlap by over 1 eV, it had the right signs, and missed their small coefficients by up to 7 μV/K. Our only test on a doped crystal whose bands overlap by over 0.1 eV in r²SCAN was Cu₃SbSe₄, which is really a semiconductor, and there it missed measured coefficients by up to 340 μV/K. Our checks add no k-points between the lines that a note describes, so a value can occasionally be off by several times what they show, above all where many bands cross near an edge, as in a supercell."}, "notes": ["Each mass is that of one parabolic band with as many electrons and the same conductivity or Seebeck coefficient. Those are of the electrons alone, and count the undoped crystal's own among them.", "The values without an axis are for grains of all orientations side by side.", "While one sign of carrier conducts, the coefficient depends on how the relaxation time changes with energy, and not on its length. The second set of values has scattering in proportion to the density of states, which in doped crystals missed measurements by more, nearly always falling short, and sometimes had the wrong sign. Among undoped semimetals it had the measured sign in CoSi, NbP, NbAs, TaAs and ScAs, but on r²SCAN's bands not in Fe₂VAl.", "Doping only moves the Fermi level in the static crystal's bands, which is crude at 10²¹ per cm³. Phonon drag and polarons are left out, and whether the crystal can be so doped or so heated isn't calculated."], "caution": "Some of these results are doubtful; see the notes after them.", "values": {"net_doping_per_cm3": [1e+18, 1e+19, 1e+20, 1e+21], "seebeck_coefficient_microvolt_per_K": {"300 K": [28, 28, 26, -21], "600 K": [-7, -7, -10, -40], "900 K": [-31, -32, -33, -48]}, "seebeck_coefficient_with_scattering_by_density_of_states_microvolt_per_K": {"300 K": [-64, -64, -64, -25], "600 K": [-59, -59, -58, -52], "900 K": [-77, -77, -78, -79]}, "seebeck_coefficient_by_axis_microvolt_per_K": {"a": {"300 K": [10, 10, 7, -41], "600 K": [-45, -45, -48, -76], "900 K": [-70, -70, -72, -82]}, "c": {"300 K": [58, 58, 56, 26], "600 K": [72, 72, 71, 63], "900 K": [72, 72, 72, 71]}}, "conductivity_over_relaxation_time_1e18_per_ohm_m_s": {"300 K": [27, 27, 27, 26], "600 K": [34, 34, 34, 36], "900 K": [43, 43, 43, 46]}, "conductivity_over_relaxation_time_by_axis_1e18_per_ohm_m_s": {"a": {"300 K": [25, 25, 25, 27], "600 K": [34, 34, 35, 40], "900 K": [47, 47, 47, 53]}, "c": {"300 K": [31, 31, 30, 24], "600 K": [33, 33, 33, 28], "900 K": [35, 35, 34, 30]}}, "undoped_seebeck_coefficient_microvolt_per_K": {"300 K": 29, "600 K": -7, "900 K": -31}, "undoped_seebeck_coefficient_with_scattering_by_density_of_states_microvolt_per_K": {"300 K": -64, "600 K": -59, "900 K": -77}, "undoped_seebeck_coefficient_by_axis_microvolt_per_K": {"a": {"300 K": 10, "600 K": -45, "900 K": -70}, "c": {"300 K": 58, "600 K": 72, "900 K": 72}}, "undoped_conductivity_over_relaxation_time_1e18_per_ohm_m_s": {"300 K": 27, "600 K": 34, "900 K": 43}, "undoped_conductivity_over_relaxation_time_by_axis_1e18_per_ohm_m_s": {"a": {"300 K": 25, "600 K": 34, "900 K": 47}, "c": {"300 K": 31, "600 K": 33, "900 K": 35}}, "undoped_carriers_of_each_sign_per_cm3": {"300 K": 7.9e+20, "600 K": 1.2e+21, "900 K": 1.7e+21}, "fermi_level_above_the_conduction_band_bottom_eV": {"300 K": [0.18, 0.18, 0.19, 0.24], "600 K": [0.2, 0.2, 0.21, 0.24], "900 K": [0.22, 0.22, 0.22, 0.25]}, "conductivity_mass_in_electron_masses": {"300 K": [1.2, 1.2, 1.2, 1.4], "600 K": [1.4, 1.4, 1.4, 1.5], "900 K": [1.6, 1.6, 1.6, 1.6]}, "seebeck_mass_in_electron_masses": {"300 K": [1.2, 1.2, 1.2, 1.8], "600 K": [2.0, 2.0, 2.0, 2.4], "900 K": [2.2, 2.2, 2.2, 2.3]}, "highest_power_factor_over_relaxation_time_1e10_W_per_m_K2_s": {"300 K": 1.1, "600 K": 5.8, "900 K": 11}, "doping_at_that_power_factor_per_cm3": {"300 K": 1e+21, "600 K": 1e+21, "900 K": 1e+21}, "seebeck_coefficient_at_that_power_factor_microvolt_per_K": {"300 K": -21, "600 K": -40, "900 K": -48}, "overlap_of_these_bands_eV": 0.22}, "structure": {"cell": {"a": 4.61, "c": 9.07}, "sites": [["Rh", "4e", 0, 0, 0.3314], ["Mo", "2a", 0, 0, 0], ["O", "4f", 0.3019, 0.3019, 0], ["O", "8j", 0.3033, 0.3033, 0.3435]], "relaxed_in": "r²SCAN", "starting_structure": "a measured one from the Crystallography Open Database"}, "ground_state": {"method": "r²SCAN", "program": "dft", "energy_above_hull_meV_per_atom": 0, "magnetic_order": "none"}, "notes_on_the_results": {"notes": ["The undoped crystal's own electrons and holes change the coefficient by 10 μV/K or more up to 10²¹ per cm³ at 300 K, up to 10²¹ at 600 K and up to 10²¹ at 900 K, and the second set's often at heavier doping and lower temperature too. Those values, of which some even have their sign reversed, hang on the overlap, and on giving electrons and holes the same relaxation time. r²SCAN can close a real gap. HSE06 gives these bands a gap of 0.63 eV.", "The bands have an overlap of 0.22 eV, against an overlap of 0.23 eV without spin–orbit coupling. A narrow gap or an overlap can change much with the method, and these results with it.", "Within 0.3 eV of their bottom, the conduction bands have minima at a point near k = (0.02, 0.02, 0.25) (2 valleys) and at A (one valley, shared by 2 bands, 0.27 eV higher). Here k is in the reciprocal axes of the conventional cell. Valleys with a barrier of under 15 meV between them count as one. Where two bands cross, the interpolation can make the crossing look like a valley.", "The sums count the calculated bands' states within 1.2 eV of the band edges, with BoltzTraP2's limit on the Fermi function's argument (fd._FD_XMAX) set to 60. For the second set, our script finds the mean squared velocity at each energy in bins of 0.005 meV, on up to eight randomly shifted k-meshes.", "BoltzTraP2 interpolated the bands from 1,164 k-points that symmetry leaves distinct, and misses further points near the edges by about 1 meV. The crystal's lattice planes lie up to 9.1 Å apart, so each k-point near a band edge was put on a line of 12 across the zone, at right angles to those planes. As a check, the sums were repeated with lines of half as many, and with a Fourier series that is smoother from one line to the next, and on a coarser mesh of the interpolated bands, each time with other random shifts. That changes the given tables of Seebeck coefficients and conductivities by 3% or less, with a coefficient's size taken as at least 86 μV/K and at most 500.", "If the real crystal has a gap, even HSE06 may leave it too narrow or closed, since the structure was relaxed without one, which can move the bonds that set it.", "The undoped values hang on the overlap, and the coefficient above all on the assumption that electrons and holes have the same relaxation time. At 300 K the two sets disagree even in its sign, so the bands alone don't settle it.", "The highest power factor is sought among the dopings of 10¹⁷ to 10²¹ per cm³ that give the coefficient the carriers' own sign, and leave the Fermi level within 0.5 eV of the overlap. At 300, 600 and 900 K it is still rising at one of those limits. At 300, 600 and 900 K its coefficient is under 100 μV/K in size, so the carriers' own conduction of heat would leave a poor thermoelectric."]}, "run_times": {"this_property": ["r²SCAN+SOC single point with band energies, 8 runs (18 atoms, 294 k-points): from 32 s (bands at 30 k-points) to 7.7 min (bands at 221 k-points) on 16 vCPUs, summing to 19 min.", "BoltzTraP2, band interpolation and Boltzmann transport, 4 runs (18 atoms, 14 bands): from 24 s to 65 s (both of those: 1,164 irreducible k-points) on 4 vCPUs (AMD EPYC), summing to 3.0 min.", "BoltzTraP2, band interpolation and search for valleys (18 atoms, 14 bands, 508 irreducible k-points): 14 s on 4 vCPUs (AMD EPYC).", "Together these used 5.3 vCPU-hours."]}}